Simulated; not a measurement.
{"formula": "Na6O(AsO4)Br", "space_group": "F-43m", "property": "refractive index and optical absorption", "method": {"name": "r²SCAN by independent particles, moved to HSE06's gap, without excitons, local fields, phonons or spin–orbit coupling", "program": "dft", "known_error": "In our tests on 54 crystals with direct gaps over 1.2 eV, it missed the refractive index measured below the gap by 3% on average, while Abbe numbers were about a quarter too high, and absorption near the edge was often only half the measured."}, "notes": ["The onsets share the error of HSE06's gap. In our tests on 150 semiconductors to which it gave 1 to 4 eV, HSE06 missed the measured gap by 0.3 eV on average, and was up to about 1 eV too narrow in ionic ones.", "The remaining notes are on the crystal's structure and ground state.", "The gap in r²SCAN is typically 20 to 30% too narrow, by our tests."], "values": {"refractive_index_at_long_wavelengths": 1.59, "electronic_permittivity": 2.52, "refractive_index_at_589_nm": 1.61, "abbe_number": 29, "onset_of_direct_absorption_at_1_per_μm_eV": 3.65, "onset_above_band_gap_eV": 0.07, "onset_of_direct_absorption_at_10_per_μm_eV": 6.01, "direct_absorption_at_589_nm_per_μm": 0, "efficiency_of_an_ideal_solar_cell_0.5_μm_thick_by_direct_absorption_percent": 0.7}, "structure": {"cell": {"a": 9.541}, "sites": [["Na", "24f", 0.2349, 0, 0], ["As", "4c", 0.25, 0.25, 0.25], ["O", "4a", 0, 0, 0], ["O", "16e", 0.3527, 0.3527, 0.3527], ["Br", "4d", 0.75, 0.75, 0.75]], "relaxed_in": "r²SCAN", "starting_structure": "a calculated one, made by putting other elements into a structure from the Materials Project or the Crystallography Open Database and relaxing it with the learned potential PET-OMat"}, "ground_state": {"method": "r²SCAN", "program": "dft", "energy_above_hull_meV_per_atom": 7, "magnetic_order": "none"}, "notes_on_the_results": {"notes": ["Every transition is moved up by 0.99 eV, which makes the least direct gap 3.62 eV, as in HSE06. The band gap in HSE06 is 3.58 eV, and without phonons nothing is absorbed between the two.", "The transition across r²SCAN's least direct gap, at Γ, is allowed: its Kane energy 2|p|²/m is 1.24 eV, as a mean over polarisations. That is summed over the 3 transitions within about 0.03 eV of the lowest.", "Up to 11 eV, the mean ε₂, smoothed by 0.1 eV, has peaks of 1.9 at 7.4 eV and 2.7 at 9.6 eV."]}, "run_times": {"this_property": ["HSE06 single point (13 atoms, 4×4×4 k-mesh): 15 s on 16 vCPUs (Intel Xeon).", "r²SCAN single point with independent-particle optics (13 atoms, 5×5×5 k-mesh, 98 bands, k·p interpolation between the k-points): 26 s on 4 vCPUs (Intel Xeon).", "r²SCAN single point with independent-particle optics (13 atoms, 5×5×5 k-mesh, 1 k-point for the optics, 23 empty bands): 11 s on 4 vCPUs (Intel Xeon).", "Together these used 6.5 vCPU-minutes."]}}